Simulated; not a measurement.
{"formula": "NaO3", "space_group": "Imm2", "property": "band gap and magnetic moments under pressure", "method": {"name": "r²SCAN, from cells of slightly less and more volume with the shape and atoms relaxed, at 0 K", "program": "dft", "known_error": "In our tests of r²SCAN on nine mostly stiff crystals without moments, the gap's dE/d ln V was on average 1.0 eV from the measured one and its dE/dP 7 meV per GPa, though a soft crystal's error per GPa can be many times that, and those tests say nothing of a magnet's slopes."}, "notes": ["The remaining notes are on the crystal's structure and ground state.", "r²SCAN can choose the wrong magnetic order, or give one to a crystal that really has none."], "caution": "Some of these results are doubtful; see the notes after them.", "values": {"gap_slope_with_pressure_meV_per_GPa": -15.2, "gap_slope_with_log_volume_eV": 0.4, "least_direct_gap_slope_with_log_volume_eV": 0.25, "log_moment_slope_with_log_volume": 0.14, "hydrostatic_bulk_modulus_GPa": 26.5}, "structure": {"cell": {"a": 3.433, "b": 5.307, "c": 5.684}, "sites": [["Na", "2a", 0, 0, 0], ["O", "2a", 0, 0, 0.4871], ["O", "4d", 0, 0.21, 0.6186]], "relaxed_in": "r²SCAN", "starting_structure": "a measured one from the Crystallography Open Database"}, "ground_state": {"method": "r²SCAN", "program": "dft", "energy_above_hull_meV_per_atom": 31, "band_gap_eV": 1.66, "magnetic_order": "antiferromagnetic"}, "notes_on_the_results": {"notes": ["With 2% less and more volume (steps of 0.02 in ln V), and the shape and atoms relaxed, in the same magnetic order, the pressure changes by +0.56 and −0.50 GPa, which is a bulk modulus of 26.5 GPa. Each 1% of volume changes a by 0.49%, b by 0.03% and c by 0.48%.", "The r²SCAN gap changes by −8 meV when squeezed and by +8 meV when stretched, so dE/d ln V is 0.40 eV and dE/dP is −15.2 meV per GPa.", "The least direct gap changes by −5 meV when squeezed and by +5 meV when stretched, so its dE/d ln V is 0.25 eV and its dE/dP is −9.3 meV per GPa.", "The integral of the spin density's size, which is 0.26 μB per atom, changes by −0.29% when squeezed and by +0.26% when stretched, so d ln m/d ln V is 0.14.", "A slope of under 1 eV in the volume is within the method's error, so even its sign is unsure.", "The remaining notes are on the crystal's structure and ground state.", "Where a spin is spread over several atoms, as here, the gap in r²SCAN was typically about half of HSE06's in our tests."]}, "run_times": {"this_property": ["r²SCAN relaxation in a fixed cell, 9 runs (8 atoms, 384 k-points, spin-polarised): from 10 s (1 step) to 21 s (4 steps) on 16 vCPUs (AMD EPYC), summing to 2.3 min.", "r²SCAN single point with band energies, 3 runs (8 atoms, 384 k-points, bands at 80 k-points, spin-polarised): 6 to 12 s each on 16 vCPUs (AMD EPYC), summing to 26 s.", "Together these used 44 vCPU-minutes."]}}